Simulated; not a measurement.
{"formula": "ScWC2", "space_group": "R-3m", "property": "optical response and colour of a metal", "method": {"name": "r²SCAN", "program": "dft", "known_error": "In our tests on 21 metals, its reflectance near 633 nm missed the measured one by 4 percentage points in the median, but by 19 to 28 in copper, TiN and AuAl₂, and in an earlier test by 38 in VN."}, "notes": ["The spectrum is that of independent particles, without local fields or spin–orbit coupling. The free electrons' damping isn't calculated, but taken as 0.1 eV. The transitions between bands are smeared by 0.1 eV, and their lifetimes, which would smooth peaks and dips, are left out.", "A reflectance is a flat surface's at normal incidence, and the colour is that of its mirror reflection in daylight. They and ε are means over polarisations. The film is free-standing and has that mean ε, and the sunlight is AM1.5G. The sphere is far smaller than the wavelength, and a value for a range is a mean over photon energy.", "The lowest plasmon is taken as the first energy at which ε₁ rises through zero with an ε₂ under 2, or under 5 if that zero is sharp. The strongest peak of energy loss can lie far higher. Over 8 eV ε₁ often grazes zero, so the plasmon can be many eV wide, and another zero could have counted. Its energy hasn't been tested against measurement."], "structure": {"cell": {"a": 3.122, "c": 15.78}, "sites": [["Sc", "3a", 0, 0, 0], ["W", "3b", 0, 0, 0.5], ["C", "6c", 0, 0, 0.2438]], "relaxed_in": "r²SCAN", "starting_structure": "a calculated one from the Open Quantum Materials Database"}, "values": {"unscreened_plasma_energy_of_free_electrons_eV": 5.19, "least_unscreened_plasma_energy_over_polarisations_eV": 4.98, "polarisation_of_plasmon_and_onset": "none, as they are those of the mean ε", "lowest_plasmon_eV": 22.6, "interband_onset_eV": null, "reflectance_percent": {"450 nm": 43, "550 nm": 42, "633 nm": 42, "650 nm": 42}, "permittivity_at_633_nm": {"ε1": 5.2, "ε2": 13}, "interband_ε2": {"0.5 eV": 9.5, "0.75 eV": 12, "1 eV": 18, "1.25 eV": 19, "1.5 eV": 12, "2 eV": 13, "3 eV": 12, "5 eV": 11}, "colour_CIELAB": {"L*": 71, "a*": 0, "b*": -1, "C*": 1}, "sunlight_absorbed_by_an_opaque_piece_percent": 50, "daylight_through_a_10_nm_film_percent": 31, "width_of_hyperbolic_range_eV": 0.0, "absorption_of_a_small_sphere_in_water_um2_per_um3": {"400 to 700 nm": 14, "700 to 1350 nm": 8.4}, "mean_interband_ε2_from_800_to_2500_nm": 15}, "ground_state": {"method": "r²SCAN", "program": "dft", "energy_above_hull_meV_per_atom": 0, "magnetic_order": "none"}, "notes_on_the_results": {"notes": ["The free electrons' plasma energy is 5.19 eV (5.3 across c and 5.0 along c). The mean ε₁ first rises through zero at 1.00 eV, but with an ε₂ of 21 that is too damped to count as a plasmon. The lowest zero that is sharp, or has little loss, is the plasmon at 22.60 eV.", "Up to 8 eV, the mean ε₂ of the transitions between bands has local peaks of 25 at 1.1 eV, 15 at 4.6 eV and 12 at 6.1 eV. It is already over 1 at 0.3 eV, the lowest energy that is looked at, so no onset is given. A clear window, in which it stays under 1 just above the plasmon, is looked for only where the plasmon lies under 5 eV.", "At 633 nm, by axis, ε is 4.8 + 16i across c and 6.1 + 9.0i along c. Depending on the polarisation, it reflects 45% across c and 34% along c, a contrast of 11 points.", "The absorption of a small sphere of it in water has no strong, clear peak between 0.5 and 5 eV, but rises to 41 μm² per μm³ by 5 eV. The sphere's plasmon needs ε₁ near −3.5 and a small ε₂.", "From 4.71 eV to 5.21 eV, ε₁ is negative for one polarisation and positive for another, and that is the widest of several such stretches. But to count as hyperbolic it has to be larger in size than ε₂ in both, and no such range is 0.05 eV wide. Within that stretch it comes nearest at 4.88 eV, where ε is −0.91 + 11i across c and 5.0 + 12i along c."]}, "run_times": {"this_property": ["r²SCAN single point with independent-particle optics (4 atoms, 1,372 k-points, 26 empty bands): 9.7 min on 4 vCPUs (AMD EPYC)."]}}